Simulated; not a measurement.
{"material": "amorphous SiO₂/largely crystalline HfO₂ with an oxide layer of 75% In and 25% Lu", "family": "dipole layers between amorphous silica and largely crystalline hafnia", "design": {"dopant": "In", "codopant": "Lu", "share": 25}, "added_cations_1e14_per_cm2": {"In": 5.44, "Lu": 1.81}, "method": "Learned potentials made this structure. NEP89 quenched the two films, and PET-MAD relaxed them, and then, with every mass set to 25 u, melted the middle of the stack at 5000 K, held it at 3200 K for 4.5 ps, cooled it to 1400 K in 9 ps and then to 100 K, and relaxed it. r²SCAN at 500 eV (PAW, Γ point, dipole correction) then relaxed it for up to 12 steps, towards 0.12 eV/Å. Atoms tagged 0 stayed where the potentials put them, and those tagged 2 moved as one body. The undoped stacks' and crystalline oxides' values were calculated beforehand in the DFT code, with the same PAW files. A threshold shift is the vacuum step of a blank, which is the same stack with a layer of HfO₂, less this stack's.", "check_against_measurements": "This method missed its check: for six elements, differences between mean shifts were 0.32 V off, where 0.25 was allowed and predicting no change gives 0.44. That supports a large change's direction, and not its size. The other quantities are unchecked. No measured shift was compared for In. No measured shift was compared for Lu.", "limits": "There is no silicon channel, gate metal or fixed charge, and the layer was put at the interface by hand. The potentials have no explicit long-range electrostatics. PET-MAD's energies favour large dipoles more than r²SCAN's do, so it probably exaggerates differences between layers. The slab's free faces can set its gap. The melt's height is fixed by an assumed volume for each oxide, which the added thickness mostly repeats.", "note": "This is one small glass. Its step scatters from glass to glass by 0.6 to 1.2 V, depending on the layer, so only the mean of many is a prediction. A state's shares are as the DFT code divides it among the atoms, and another division would give other shares.", "zero_of_the_shifts": "The blank only adds HfO₂ to HfO₂, which should shift nothing, yet its vacuum step lies 0.26 ± 0.05 V from that of the stack with no layer, for an unknown cause. So the zero of these shifts is unsure by about that much, and those from the blank were mostly more negative than the measured ones. This layer's mean shift is negative from the blank and positive from the stack with no layer, so the calculation doesn't show which way it moves a threshold.", "threshold_shift_of_all_cells_V": {"mean": -0.205, "standard_error": 0.072, "cells": 127, "mean_from_the_stack_with_no_layer": 0.057}, "left_out_of_the_mean_because": "the gap was under 0.2 eV", "r2SCAN": {"vacuum_step_hafnia_less_silica_eV": -3.125, "slab_gap_eV": 0.076, "highest_filled_state_shares": {"Si": 0.07, "O": 0.92, "Hf": 0.0, "In": 0.01, "Lu": 0.0}, "lowest_empty_state_shares": {"Si": 0.02, "O": 0.58, "Hf": 0.06, "In": 0.32, "Lu": 0.02}, "threshold_shift_V": 1.284, "largest_force_left_eV_per_angstrom": 0.07, "dopants": {"In": {"effective_coordination_number": 4.79, "oxygen_bond_angstrom": 2.119, "share_of_its_oxygens_on_Si": 0.35, "share_of_its_oxygens_on_Hf": 0.61}, "Lu": {"effective_coordination_number": 4.79, "oxygen_bond_angstrom": 2.155, "share_of_its_oxygens_on_Si": 0.5, "share_of_its_oxygens_on_Hf": 0.5}}, "Si_O_Si_bridges": 42, "oxygens_on_one_Si": 12, "O_O_bonds": 0}, "structure_from_the_learned_potentials": {"cell_angstrom": [10.5, 10.5, 29.0], "elements": "Si O O O O Si Si O O O Si O Si O O Si Si O Si Si O O O O O O O Si O O Si O O O O O O O Si O Si Si O O Si O Si O O O O Si O O O O Si O O O Si O O Si O O Si O O Si Si Si O O O O Hf O O Hf Hf O O O O O Hf O O O O O Hf O O O Hf O O O O O O Hf O O Hf Hf Hf O O O O O Hf O O Hf Hf Hf O O Hf O O Hf O O O O Hf Hf O O Hf O Hf O Hf Hf O Hf Hf O O O In In O O O In In In O O Lu O O O Lu O In O", "tags": "11111010010010001101010101001101001111001001101010010010000111100101101111211121121112111212112221221111212212122111111222222121212211222212222211111111111111111111", "positions_angstrom": [[0.639, 5.518, 11.422], [3.106, 7.162, 14.438], [2.647, 8.673, 10.817], [4.447, 7.217, 12.036], [1.007, 6.908, 12.158], [1.683, 9.349, 5.9], [9.234, 6.708, 9.627], [3.358, 4.165, 8.495], [4.925, 0.256, 5.657], [8.686, 7.871, 10.628], [9.61, 0.079, 6.084], [5.833, 0.377, 8.124], [6.478, 0.632, 11.578], [0.012, 7.313, 8.776], [5.95, 8.423, 5.328], [5.747, 9.278, 8.394], [7.537, 2.751, 9.822], [4.88, 0.259, 11.669], [7.364, 8.308, 6.172], [4.028, 7.845, 10.555], [2.105, 6.207, 7.743], [2.232, 2.759, 14.521], [8.967, 1.576, 5.906], [0.635, 4.592, 12.806], [4.511, 8.769, 7.448], [5.257, 8.722, 9.874], [7.072, 8.589, 7.755], [4.584, 9.181, 5.854], [8.473, 2.825, 11.279], [2.261, 0.473, 11.894], [1.116, 0.447, 8.205], [7.656, 10.012, 11.497], [8.209, 4.13, 6.596], [3.106, 8.949, 5.176], [8.65, 8.616, 13.341], [3.738, 2.557, 12.314], [6.579, 1.501, 10.252], [1.116, 10.384, 9.667], [8.014, 2.541, 6.828], [8.266, 6.064, 8.496], [8.912, 9.011, 11.763], [0.682, 6.831, 7.371], [0.907, 7.991, 6.293], [10.494, 9.497, 11.745], [4.212, 6.447, 13.408], [1.533, 2.036, 8.19], [7.877, 2.757, 12.804], [8.243, 2.182, 8.4], [1.709, 5.054, 10.295], [2.145, 10.183, 7.211], [6.48, 2.259, 6.42], [1.476, 9.783, 11.086], [10.131, 0.107, 7.641], [10.202, 5.732, 6.715], [7.297, 4.125, 13.41], [7.892, 6.78, 6.003], [8.597, 5.654, 6.946], [3.987, 2.076, 7.23], [8.492, 9.428, 5.764], [9.726, 5.536, 10.646], [3.608, 1.256, 11.358], [3.758, 6.551, 9.646], [6.716, 4.072, 9.612], [5.31, 1.259, 6.861], [0.48, 10.253, 5.206], [3.494, 1.805, 9.841], [3.064, 2.584, 8.428], [9.01, 2.228, 13.938], [3.69, 4.862, 13.41], [2.675, 5.5, 9.063], [3.592, 3.232, 13.742], [9.108, 8.75, 14.881], [7.948, 8.193, 15.985], [2.001, 8.176, 18.078], [2.007, 9.297, 22.01], [7.245, 0.223, 20.183], [9.053, 6.274, 16.444], [2.043, 5.315, 18.169], [9.005, 9.297, 22.008], [3.639, 9.49, 18.312], [2.038, 6.712, 19.677], [3.757, 8.971, 23.822], [5.151, 8.25, 17.372], [9.633, 7.548, 17.914], [0.202, 2.588, 19.391], [2.002, 1.324, 21.808], [5.55, 1.52, 19.734], [0.32, 5.461, 20.194], [3.684, 0.067, 16.381], [5.506, 4.045, 22.008], [5.522, 2.798, 17.855], [9.007, 4.049, 22.012], [5.58, 6.818, 19.75], [7.437, 5.04, 16.4], [3.756, 1.278, 23.763], [0.255, 6.53, 23.773], [3.758, 10.41, 22.292], [3.777, 2.697, 19.836], [7.256, 6.529, 23.768], [2.007, 4.049, 22.007], [0.052, 5.028, 15.72], [0.179, 0.166, 20.143], [3.646, 0.156, 20.032], [7.131, 9.299, 17.68], [0.259, 3.719, 23.822], [7.22, 7.902, 19.175], [5.506, 7.825, 23.398], [0.255, 10.412, 22.293], [3.81, 4.204, 18.349], [7.255, 3.719, 23.824], [7.193, 2.755, 19.962], [0.255, 8.973, 23.822], [9.004, 1.325, 21.812], [3.72, 5.43, 20.132], [7.263, 4.091, 18.415], [0.097, 2.336, 16.232], [9.153, 5.077, 18.208], [8.87, 1.39, 19.607], [9.205, 6.57, 19.733], [9.005, 7.825, 23.399], [9.007, 6.576, 21.814], [3.757, 6.529, 23.77], [5.505, 2.573, 23.398], [5.504, 1.324, 21.812], [0.256, 1.279, 23.765], [1.98, 1.608, 19.665], [7.254, 8.97, 23.823], [1.741, 0.19, 18.134], [5.504, 6.572, 21.815], [10.141, 7.481, 15.086], [9.006, 2.574, 23.398], [2.005, 7.826, 23.402], [2.41, 2.705, 17.714], [7.4, 5.457, 20.138], [0.256, 5.164, 22.299], [5.507, 9.295, 22.006], [3.757, 5.163, 22.297], [7.257, 1.278, 23.769], [0.251, 9.24, 18.603], [7.256, 5.161, 22.296], [2.005, 6.576, 21.817], [2.006, 2.574, 23.394], [7.257, 10.412, 22.295], [3.756, 3.72, 23.822], [0.3, 7.972, 20.1], [3.902, 7.944, 19.711], [0.46, 3.909, 17.763], [5.311, 1.328, 16.302], [8.943, 10.263, 18.153], [9.861, 10.088, 15.367], [4.182, 4.859, 16.33], [4.382, 6.859, 16.17], [6.049, 4.51, 14.969], [8.805, 1.293, 15.999], [7.022, 0.268, 16.071], [4.823, 2.764, 14.757], [1.984, 1.3, 16.212], [5.579, 5.365, 18.404], [5.559, 0.057, 18.27], [5.538, 6.473, 14.368], [1.139, 6.379, 14.124], [8.356, 2.404, 17.795], [0.171, 3.33, 14.33], [6.78, 1.545, 12.897]]}, "structure_after_r2SCAN": {"cell_angstrom": [10.5, 10.5, 29.0], "elements": "Si O O O O Si Si O O O Si O Si O O Si Si O Si Si O O O O O O O Si O O Si O O O O O O O Si O Si Si O O Si O Si O O O O Si O O O O Si O O O Si O O Si O O Si O O Si Si Si O O O O Hf O O Hf Hf O O O O O Hf O O O O O Hf O O O Hf O O O O O O Hf O O Hf Hf Hf O O O O O Hf O O Hf Hf Hf O O Hf O O Hf O O O O Hf Hf O O Hf O Hf O Hf Hf O Hf Hf O O O In In O O O In In In O O Lu O O O Lu O In O", "tags": "11111010010010001101010101001101001111001001101010010010000111100101101111211121121112111212112221221111212212122111111222222121212211222212222211111111111111111111", "positions_angstrom": [[0.689, 5.546, 11.342], [3.494, 7.216, 14.356], [2.743, 8.739, 10.838], [4.663, 7.308, 11.942], [1.214, 6.909, 12.026], [1.683, 9.349, 5.9], [9.227, 6.711, 9.616], [3.358, 4.165, 8.495], [4.925, 0.256, 5.657], [8.734, 7.912, 10.596], [9.61, 0.079, 6.084], [5.833, 0.377, 8.124], [6.587, 0.696, 11.527], [0.012, 7.313, 8.776], [5.95, 8.423, 5.328], [5.747, 9.278, 8.394], [7.648, 2.821, 9.833], [4.998, 0.291, 11.7], [7.364, 8.308, 6.172], [4.079, 7.876, 10.517], [2.105, 6.207, 7.743], [2.579, 2.856, 14.347], [8.967, 1.576, 5.906], [0.817, 4.611, 12.697], [4.511, 8.769, 7.448], [5.294, 8.747, 9.863], [7.072, 8.589, 7.755], [4.584, 9.181, 5.854], [8.748, 2.606, 11.173], [2.37, 0.528, 11.893], [1.116, 0.447, 8.205], [7.765, 10.097, 11.322], [8.209, 4.13, 6.596], [3.106, 8.949, 5.176], [8.688, 8.756, 13.253], [3.94, 2.645, 12.111], [6.556, 1.664, 10.283], [1.16, 10.393, 9.67], [8.014, 2.541, 6.828], [8.266, 6.064, 8.496], [8.988, 9.088, 11.668], [0.682, 6.831, 7.371], [0.907, 7.991, 6.293], [10.589, 9.524, 11.743], [4.551, 6.498, 13.278], [1.533, 2.036, 8.19], [8.253, 2.592, 12.706], [8.243, 2.182, 8.4], [1.672, 4.983, 10.205], [2.145, 10.183, 7.211], [6.48, 2.259, 6.42], [1.562, 9.836, 11.085], [10.131, 0.107, 7.641], [10.202, 5.732, 6.715], [7.879, 4.001, 13.396], [7.892, 6.78, 6.003], [8.597, 5.654, 6.946], [3.987, 2.076, 7.23], [8.492, 9.428, 5.764], [9.729, 5.59, 10.691], [3.731, 1.264, 11.293], [3.728, 6.556, 9.686], [7.017, 4.228, 9.857], [5.31, 1.259, 6.861], [0.48, 10.253, 5.206], [3.534, 1.73, 9.775], [3.064, 2.584, 8.428], [9.442, 1.99, 13.738], [3.949, 4.948, 13.239], [2.675, 5.5, 9.063], [3.908, 3.319, 13.537], [9.416, 8.716, 14.676], [8.357, 8.168, 15.871], [2.534, 8.153, 17.75], [2.527, 9.321, 21.673], [7.773, 0.191, 19.8], [9.462, 6.263, 16.181], [2.553, 5.307, 17.858], [9.525, 9.321, 21.671], [4.148, 9.495, 18.05], [2.542, 6.719, 19.354], [4.277, 8.995, 23.486], [5.706, 8.144, 17.293], [10.21, 7.514, 17.596], [0.712, 2.612, 19.094], [2.522, 1.348, 21.471], [6.052, 1.552, 19.4], [0.836, 5.478, 19.868], [4.214, 0.028, 16.086], [6.026, 4.069, 21.671], [6.026, 2.772, 17.527], [9.527, 4.073, 21.675], [6.075, 6.854, 19.399], [7.865, 5.048, 16.168], [4.276, 1.302, 23.426], [0.775, 6.554, 23.436], [4.278, 10.434, 21.955], [4.3, 2.711, 19.546], [7.776, 6.553, 23.431], [2.527, 4.073, 21.67], [0.484, 4.999, 15.532], [0.716, 0.183, 19.818], [4.136, 0.177, 19.734], [7.626, 9.355, 17.538], [0.779, 3.743, 23.485], [7.816, 7.879, 18.948], [6.026, 7.849, 23.061], [0.775, 10.436, 21.956], [4.309, 4.196, 18.046], [7.775, 3.743, 23.487], [7.698, 2.749, 19.682], [0.775, 8.997, 23.484], [9.524, 1.349, 21.475], [4.224, 5.449, 19.808], [7.756, 4.087, 18.129], [0.586, 2.259, 16.014], [9.621, 5.067, 17.945], [9.409, 1.412, 19.287], [9.694, 6.592, 19.411], [9.525, 7.849, 23.062], [9.527, 6.6, 21.477], [4.277, 6.553, 23.433], [6.025, 2.597, 23.061], [6.024, 1.348, 21.475], [0.776, 1.303, 23.428], [2.487, 1.612, 19.339], [7.774, 8.994, 23.486], [2.267, 0.172, 17.823], [6.024, 6.596, 21.478], [10.369, 7.37, 14.676], [9.526, 2.598, 23.061], [2.525, 7.85, 23.065], [2.919, 2.683, 17.437], [7.895, 5.462, 19.833], [0.776, 5.188, 21.962], [6.027, 9.319, 21.669], [4.277, 5.187, 21.96], [7.777, 1.302, 23.432], [0.776, 9.228, 18.266], [7.776, 5.185, 21.96], [2.525, 6.6, 21.48], [2.526, 2.598, 23.057], [7.777, 10.436, 21.958], [4.276, 3.744, 23.485], [0.813, 8.001, 19.786], [4.371, 7.971, 19.48], [0.946, 3.927, 17.458], [5.811, 1.316, 15.892], [9.495, 10.285, 17.85], [10.33, 9.939, 15.185], [4.676, 4.866, 16.077], [4.828, 6.884, 15.992], [6.468, 4.512, 14.737], [9.318, 1.18, 15.783], [7.503, 0.216, 15.866], [5.165, 2.814, 14.489], [2.504, 1.283, 15.907], [6.072, 5.344, 18.134], [6.013, 0.049, 18.007], [5.931, 6.47, 14.148], [1.544, 6.332, 13.945], [8.855, 2.398, 17.514], [0.485, 3.271, 14.134], [7.03, 1.504, 12.899]]}, "run_times": ["melt and quench of 2 cells with the learned potential PET-MAD, 64 runs (164 atoms): 2,206 to 5,253 s each on 4 vCPUs (AMD EPYC, Intel Xeon).", "r²SCAN relaxation, 128 runs (164 atoms): 121 to 874 s each on 16 vCPUs (AMD EPYC, Intel Xeon).", "HSE06 single point, 4 runs (164 atoms): 380 to 559 s each on 16 vCPUs (AMD EPYC)."]}